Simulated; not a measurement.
{"material": "Ni₃B on ZnS(110)", "family": "metallic compounds on III–V and II–VI semiconductors", "design": {"semiconductor": "ZnS", "face": "(110)", "contact": "Ni3B"}, "name": "Ni₃B on ZnS(110)", "semiconductor": "ZnS", "semiconductor_face": "(110)", "contact": "Ni3B", "contact_structure": "relaxed from COD 8102955", "contact_space_group": "Pnma", "spin": "none, so any magnetic order is left out", "terminating_element": null, "segregated_element": null, "method": "Periodic cells of alternating semiconductor and contact, each with two interfaces and its own orientation of the contact, which takes the strain. The learned potential PET-MAD chose each cell's endings and arrangement. Our DFT code then relaxed all but the semiconductor's middle in r²SCAN (PAW, 480 eV). A barrier joins r²SCAN's Fermi level to the bulk's HSE06 band edges through the electrostatic potential in that middle, with spin–orbit coupling in the valence edge. It and the interface energy are means of the cell's two interfaces. The interface energy is against the bulk semiconductor and the strained contact, whose strain energy is the learned potential's, at the chemical potentials given, which are in the middle of any range that is left free, and against the pure element for any added atoms. That with no reservoir has each cell at the potentials that favour it least, of those that the two crystals allow. A relaxation has settled once its forces are under 0.12 eV/Å and the next step promises under 0.03 eV, or once they are under 0.35 eV/Å and two steps have gained under 0.03 eV.", "check_against_measurements": {"summary": "This method failed its comparison with measurements on such contacts. Against 47 published barriers of cleanly laid contacts on III–V crystals, nearly all pure metals and two on an antimony-covered face, it was 0.30 eV off (root mean square), and 0.19 eV too low on average. The difference between two contacts on one crystal was 0.22 eV off, which is worse than the 0.17 eV of predicting none, though the difference between two semiconductors under one metal did beat that. These compounds, the ordered alloys and interface energies are unchecked. So these values are this method's, and aren't known to be a real contact's.", "properties": {}}, "notes": ["with one cell, the barrier is that of the arrangement found, and another search could give a different one", "every interface is clean and at 0 K; the search lets the outer 3 to 4 Å of each crystal mix, which for a reactive metal can take up most or all of the contact, as that may be only 11 Å thick", "the search is short and can miss the lowest arrangement, and the barriers have no image lowering or band bending", "the k-mesh is shifted to leave out the zone's centre, so states at a band's very edge aren't sampled; a negative barrier means that the Fermi level lies in the band, and its size is rough", "VASP supplied the band edges' small steps from the k-mesh to the true extrema, and the spin–orbit shift", "the comparison with measurements above has no II–VI crystal; in a separate one, electron barriers on ZnS, ZnTe and CdTe were nearly 0.4 eV too low"], "caution": "Some of these results are doubtful; see the notes after them.", "electron_barrier_eV": 1.4, "hole_barrier_eV": 1.96, "hse06_band_gap_eV": 3.36, "interface_energy_J_per_m2": 1.45, "interface_energy_with_no_reservoir_J_per_m2": 1.95, "values_are": "means over the cells", "cells_without_a_result": 0, "barrier_standard_error_eV": 0.17, "barrier_standard_error_is": "from the difference between a cell's two interfaces", "chemical_potentials_against_the_elements_eV": {"Zn": -0.98, "S": -0.98, "Ni": -0.16, "B": -0.48}, "cells": [{"contact_face": "(011)", "contact_strains_percent": [4.8, -3.1], "area_angstrom2": 41.1, "formula": "B12Ni40S28Zn26", "electron_barrier_eV": 1.4, "hole_barrier_eV": 1.96, "interface_energy_J_per_m2": 1.45, "rough_electron_barriers_at_the_semiconductors_upper_and_lower_faces_from_the_field_in_its_middle_eV": [1.57, 1.23], "k_mesh": [6, 4, 1], "largest_force_eV_per_angstrom": 0.049, "relaxation_settled": true, "thickest_mixed_layer_angstrom": 0.0, "contact_atoms": 52, "contact_atoms_over_3.6_angstrom_from_the_semiconductors": 28, "structure_from_the_learned_potential": {"lattice_angstrom": [[0.0, 5.388, 0.0], [-7.62, 0.0, 0.0], [3.083, -0.416, 37.601]], "species": ["Ni", "Ni", "Ni", "Ni", "B", "B", "Ni", "Ni", "Ni", "Ni", "B", "B", "Ni", "Ni", "Ni", "Ni", "Ni", "Zn", "Zn", "S", "S", "Zn", "S", "S", "Zn", "S", "Zn", "S", "Zn", "Zn", "Zn", "S", "S", "S", "S", "Zn", "Zn", "S", "S", "Zn", "Zn", "S", "S", "Zn", "Zn", "S", "S", "Zn", "Zn", "S", "S", "Zn", "Zn", "S", "S", "Zn", "Zn", "S", "S", "Zn", "Zn", "S", "S", "Zn", "Zn", "Zn", "Zn", "S", "S", "S", "S", "Ni", "Ni", "Ni", "Ni", "Ni", "Ni", "Ni", "B", "B", "Ni", "Ni", "Ni", "Ni", "B", "B", "Ni", "Ni", "Ni", "Ni", "Ni", "Ni", "Ni", "Ni", "B", "B", "Ni", "Ni", "Ni", "Ni", "B", "B", "Ni", "Ni", "Ni", "Ni"], "cartesian_positions_angstrom": [[-3.104, 0.314, -17.704], [-6.932, 2.674, -17.707], [-1.562, 3.717, -17.448], [-5.358, 4.658, -17.409], [-2.762, 2.196, -17.014], [-6.567, 0.814, -16.952], [-4.825, 1.875, -16.693], [-0.988, 1.177, -16.66], [-7.411, 4.514, -16.09], [-3.579, 3.894, -16.013], [-1.773, 4.897, -15.879], [-5.597, 3.523, -15.786], [-2.993, 0.927, -15.338], [-6.865, 2.115, -15.242], [-1.553, 3.048, -15.049], [-5.379, 5.396, -15.036], [-4.648, 2.526, -14.24], [-7.364, 4.243, -13.761], [-3.431, 4.641, -13.645], [-2.574, 1.933, -13.467], [-6.177, 1.223, -13.344], [-5.684, 2.676, -11.453], [-0.025, 3.968, -11.478], [-3.843, 4.142, -11.393], [-1.978, 2.741, -11.302], [-5.717, 1.37, -9.535], [-7.593, 5.387, -9.594], [-1.893, 1.328, -9.511], [-3.824, 5.432, -9.467], [-5.727, 2.706, -7.614], [-1.891, 2.705, -7.609], [-7.618, 4.065, -7.654], [-3.809, 4.038, -7.611], [-5.718, 1.35, -5.72], [-1.901, 1.35, -5.718], [-3.81, 0.003, -5.703], [0.001, -0.004, -5.716], [-3.81, 4.041, -3.81], [0.0, 4.041, -3.81], [-1.905, 2.694, -3.81], [-5.715, 2.694, -3.81], [-1.905, 1.347, -1.905], [-5.715, 1.347, -1.905], [0.0, 0.0, -1.905], [-3.81, 0.0, -1.905], [0.0, 4.041, 0.0], [-3.81, 4.041, 0.0], [-5.715, 2.694, 0.0], [-1.905, 2.694, 0.0], [-5.715, 1.347, 1.905], [-1.905, 1.347, 1.905], [-3.81, 0.0, 1.905], [0.0, 0.0, 1.905], [-3.81, 4.041, 3.81], [0.0, 4.041, 3.81], [-1.905, 2.694, 3.81], [-5.715, 2.694, 3.81], [-1.896, 1.36, 5.74], [-5.727, 1.358, 5.743], [0.0, -0.01, 5.721], [-3.812, 0.026, 5.671], [-3.831, 3.983, 7.521], [-7.61, 4.086, 7.671], [-1.875, 2.723, 7.667], [-5.764, 2.669, 7.703], [-3.824, 5.553, 9.121], [-7.596, 5.45, 9.592], [-1.915, 1.381, 9.597], [-5.656, 1.418, 9.686], [-7.439, 3.507, 11.18], [-3.546, 4.272, 11.225], [-3.191, 1.148, 11.474], [-5.282, 2.715, 11.646], [-1.415, 4.827, 11.926], [-0.83, 2.251, 12.727], [-4.607, 5.12, 12.898], [-3.081, 3.146, 13.013], [-6.883, 4.304, 13.06], [-4.397, 1.673, 13.225], [-0.551, 0.383, 13.496], [-6.397, 1.356, 13.631], [-2.566, 0.758, 13.789], [-5.115, 3.26, 14.361], [-1.319, 4.113, 14.388], [-7.173, 3.056, 14.681], [-3.447, 4.468, 14.69], [-0.753, 1.528, 15.12], [-4.614, 0.733, 15.113], [-6.798, 4.945, 15.402], [-2.973, 2.619, 15.456], [-6.211, 2.276, 16.317], [-2.404, 5.313, 16.271], [-4.584, 4.174, 16.576], [-0.771, 3.422, 16.618], [-5.768, 0.383, 16.962], [-1.943, 1.806, 17.003], [-4.087, 1.476, 17.342], [-0.282, 0.692, 17.333], [-6.568, 4.167, 17.954], [-2.775, 3.42, 17.964], [-4.895, 3.074, 18.31], [-1.081, 4.492, 18.335], [-6.085, 1.437, 18.674], [-2.278, 0.711, 18.679], [-4.463, 4.96, 19.01], [-0.664, 2.597, 18.991]]}, "structure_relaxed_in_r2scan": {"lattice_angstrom": [[0.0, 5.388, 0.0], [-7.62, 0.0, 0.0], [3.059, -0.407, 37.584]], "species": ["Ni", "Ni", "Ni", "Ni", "B", "B", "Ni", "Ni", "Ni", "Ni", "B", "B", "Ni", "Ni", "Ni", "Ni", "Ni", "Zn", "Zn", "S", "S", "Zn", "S", "S", "Zn", "S", "Zn", "S", "Zn", "Zn", "Zn", "S", "S", "S", "S", "Zn", "Zn", "S", "S", "Zn", "Zn", "S", "S", "Zn", "Zn", "S", "S", "Zn", "Zn", "S", "S", "Zn", "Zn", "S", "S", "Zn", "Zn", "S", "S", "Zn", "Zn", "S", "S", "Zn", "Zn", "Zn", "Zn", "S", "S", "S", "S", "Ni", "Ni", "Ni", "Ni", "Ni", "Ni", "Ni", "B", "B", "Ni", "Ni", "Ni", "Ni", "B", "B", "Ni", "Ni", "Ni", "Ni", "Ni", "Ni", "Ni", "Ni", "B", "B", "Ni", "Ni", "Ni", "Ni", "B", "B", "Ni", "Ni", "Ni", "Ni"], "cartesian_positions_angstrom": [[-3.106, 0.305, -17.701], [-6.93, 2.667, -17.713], [-1.561, 3.708, -17.454], [-5.358, 4.643, -17.41], [-2.757, 2.188, -16.976], [-6.56, 0.806, -16.933], [-4.827, 1.876, -16.672], [-0.992, 1.146, -16.665], [-7.414, 4.498, -16.094], [-3.577, 3.888, -16.008], [-1.773, 4.884, -15.878], [-5.604, 3.516, -15.782], [-2.998, 0.895, -15.323], [-6.875, 2.113, -15.249], [-1.563, 3.021, -15.07], [-5.407, 5.4, -15.047], [-4.659, 2.534, -14.222], [-7.391, 4.21, -13.769], [-3.533, 4.679, -13.608], [-2.604, 1.957, -13.474], [-6.201, 1.218, -13.354], [-5.652, 2.671, -11.494], [-0.008, 3.968, -11.472], [-3.818, 4.138, -11.354], [-1.957, 2.731, -11.32], [-5.703, 1.377, -9.541], [-7.575, 5.392, -9.601], [-1.876, 1.331, -9.506], [-3.811, 5.443, -9.456], [-5.718, 2.707, -7.623], [-1.879, 2.707, -7.613], [-7.607, 4.064, -7.654], [-3.798, 4.036, -7.603], [-5.713, 1.351, -5.721], [-1.896, 1.349, -5.716], [-3.806, 0.006, -5.706], [0.007, -0.002, -5.722], [-3.81, 4.041, -3.81], [0.0, 4.041, -3.81], [-1.905, 2.694, -3.81], [-5.715, 2.694, -3.81], [-1.905, 1.347, -1.905], [-5.715, 1.347, -1.905], [0.0, 0.0, -1.905], [-3.81, 0.0, -1.905], [0.0, 4.041, 0.0], [-3.81, 4.041, 0.0], [-5.715, 2.694, 0.0], [-1.905, 2.694, 0.0], [-5.715, 1.347, 1.905], [-1.905, 1.347, 1.905], [-3.81, 0.0, 1.905], [0.0, 0.0, 1.905], [-3.81, 4.041, 3.81], [0.0, 4.041, 3.81], [-1.905, 2.694, 3.81], [-5.715, 2.694, 3.81], [-1.899, 1.364, 5.735], [-5.732, 1.359, 5.733], [-0.005, -0.001, 5.722], [-3.815, 0.036, 5.676], [-3.84, 3.986, 7.51], [-7.616, 4.088, 7.656], [-1.881, 2.732, 7.668], [-5.776, 2.668, 7.697], [-3.837, 5.539, 9.136], [-7.612, 5.443, 9.612], [-1.924, 1.374, 9.566], [-5.671, 1.41, 9.66], [-7.448, 3.493, 11.178], [-3.517, 4.28, 11.233], [-3.193, 1.154, 11.482], [-5.256, 2.739, 11.656], [-1.412, 4.81, 11.953], [-0.8, 2.254, 12.752], [-4.581, 5.114, 12.9], [-3.065, 3.132, 13.026], [-6.86, 4.306, 13.051], [-4.385, 1.665, 13.217], [-0.529, 0.383, 13.509], [-6.384, 1.36, 13.642], [-2.553, 0.758, 13.799], [-5.1, 3.25, 14.366], [-1.303, 4.114, 14.384], [-7.167, 3.049, 14.662], [-3.444, 4.471, 14.688], [-0.748, 1.53, 15.133], [-4.602, 0.736, 15.113], [-6.794, 4.954, 15.393], [-2.966, 2.61, 15.455], [-6.207, 2.288, 16.317], [-2.396, 5.304, 16.276], [-4.583, 4.189, 16.571], [-0.775, 3.422, 16.62], [-5.77, 0.39, 16.96], [-1.941, 1.805, 17.012], [-4.089, 1.477, 17.34], [-0.284, 0.682, 17.329], [-6.571, 4.173, 17.941], [-2.782, 3.417, 17.95], [-4.907, 3.072, 18.288], [-1.091, 4.484, 18.328], [-6.096, 1.441, 18.663], [-2.284, 0.7, 18.673], [-4.473, 4.972, 18.993], [-0.68, 2.581, 18.985]]}}], "notes_on_the_results": {"notes": ["in cell 1 the two interfaces together are rich in the semiconductor's anions, as the search could choose among a face's endings and add atoms; a real contact with fewer to draw on could have another barrier", "the search could add or remove atoms at the chemical potentials given, as if from a reservoir, and the interface energy includes what that gained; had the two crystals been their only source, with pure elements left over, the same cells would give 1.95 J/m², or less if those elements reacted in turn", "the calculated gap is 0.2 to 0.4 eV narrower than the measured one"]}, "run_times": ["structure search with the learned potential PET-MAD, 4 runs (106 to 291 atoms): 555 to 2,364 s each on 16 vCPUs (AMD EPYC).", "r²SCAN relaxation in our DFT code (106 atoms): 173 s on 16 vCPUs (AMD EPYC).", "r²SCAN single point in our DFT code (106 atoms): 532 s on 16 vCPUs (AMD EPYC)."]}